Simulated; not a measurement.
{"formula": "SrMg", "space_group": "Pm-3m", "property": "relaxed structure and formation energy", "method": {"name": "r²SCAN", "program": "dft", "known_error": "On alloys and other crystals with few anions or none in our tests, it missed measured formation enthalpies by 0.05 eV per atom and volumes by 1.5% on average. Its competing phases and elements may have used any of our builds. Put on one zero, their energies agreed within 0.13 meV per atom in nine of ten, but about one magnetic run in fifty ended in another state."}, "notes": ["The hull is built from a list of measured and predicted phases of these elements, in the same method. Most of those were relaxed by a learned potential and then loosely by DFT, which in a few left the potential's cell as it was.", "The states at the Fermi level are averaged over about 0.1 eV.", "The formation energy is relative to fcc Sr (ferromagnetic in r²SCAN, unlike the real metal; the moments lower that metal by about 8 meV per Sr atom) and hcp Mg.", "Our list of phases has no other structure of this formula, so none was compared.", "The relaxed crystal is itself among the listed phases, one from the Materials Project."], "structure": {"cell": {"a": 4.197}, "sites": [["Sr", "1a", 0, 0, 0], ["Mg", "1b", 0.5, 0.5, 0.5]], "relaxed_in": "r²SCAN", "before_relaxation": {"source": "a calculated one from the Materials Project", "space_group": "Pmma", "cell": {"a": 5.981, "b": 4.009, "c": 6.117}, "sites": [["Sr", "2e", 0.25, 0, 0.2126], ["Mg", "2f", 0.25, 0.5, 0.6895]]}}, "values": {"formation_energy_eV_per_atom": -0.047, "energy_above_hull_meV_per_atom": 37, "cohesive_energy_eV_per_atom": 1.8, "band_gap_eV": 0.0, "states_at_fermi_level_per_eV_per_atom": 0.89, "unenhanced_sommerfeld_coefficient_mJ_per_K2_per_mol_of_atoms": 2.09, "density_g_per_cm3": 2.51, "volume_Å3_per_atom": 36.97, "magnetic_order": "none", "dimensions_of_bonding": 3, "is_polar": false, "nearest_neighbours_Å": {"Sr–Mg": 3.64}, "neighbours": {"Sr": "8 Mg at 3.64 Å and 6 Sr at 4.20 Å", "Mg": "8 Sr at 3.64 Å [cube]"}, "lowest_mixture_of_other_formulas": [{"formula": "SrMg2", "space_group": "P6_3/mmc", "share_of_atoms": 0.75, "formation_energy_eV_per_atom": -0.111, "structure_is_from": "the Materials Project"}, {"formula": "Sr", "share_of_atoms": 0.25}], "energy_above_that_mixture_meV_per_atom": 37}, "notes_on_the_results": {"notes": ["DFT reaches this structure both by itself and after a learned potential has taken the relaxation's first steps. No distortion of lower symmetry was looked for, except any that an order of spins or orbitals brings, so the crystal may be unstable against one.", "The crystal's relaxation began in space group Pmma with 4 atoms in the primitive cell, and ended within 0.03 Å of the higher symmetry of space group Pm-3m.", "No lower state came from starting with parallel or opposed spins. The first, coarse run had moments, which died in the relaxation."]}, "run_times": {"relaxation_and_ground_state": ["The learned potential PET-MAD, first guess at the structure, which DFT may not use (4 atoms): 12 s on 4 vCPUs (AMD EPYC).", "r²SCAN single point, 20 runs: from 3 s (2 atoms, 864 k-points, light settings) to 30 s (8 atoms, 120 k-points, spin-polarised, light settings) on 4 vCPUs (Intel Xeon), summing to 4.5 min.", "r²SCAN relaxation, 5 runs: from 10 s (2 atoms, 1,372 k-points, spin-polarised, 2 steps) to 20 s (4 atoms, 250 k-points, 6 steps) on 4 vCPUs (Intel Xeon), summing to 65 s.", "r²SCAN relaxation (4 atoms, 1,408 k-points, 4 steps): 12 s on 16 vCPUs (AMD EPYC).", "r²SCAN single point with band energies (2 atoms, 686 k-points, bands at 118 k-points): 5 s on 4 vCPUs (Intel Xeon).", "Together these used 27 vCPU-minutes."]}}